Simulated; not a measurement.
{"formula": "Co24Al5", "space_group": "I-43m", "property": "magnetic ground state among collinear orders", "method": {"name": "r²SCAN", "program": "dft", "known_error": "On metals of V to Ni other than oxides and halides in our tests, it told rightly whether a magnet has a net moment or is an antiferromagnet in 82 of 96, made strong magnets' net moments 14% too large on average, and gave moments to 13 of 22 that have no magnetic order. Its competing phases and elements may have used any of our builds. Put on one zero, their energies agreed within 0.13 meV per atom in nine of ten, but about one magnetic run in fifty ended in another state."}, "notes": ["The moments are spins alone, and a site's is that within a sphere whose radius is about 0.4 of its atom's shortest bond.", "A label such as Co1 counts that element's sites, in the structure's order.", "Moments that are too large can reverse the polarisation's sign, as they do in iron.", "r²SCAN puts the magnetic metals Cr, Fe and Co too low in energy beside many of their compounds, so one that has been made can seem unstable, most of all where that element is among its competing phases.", "In our tests r²SCAN made most magnetic metals' net moments too large, a few by over half. A weak moment can be several times too large, and even a large one may not be real."], "caution": "Some of these results are doubtful; see the notes after them.", "values": {"magnetic_order": "ferromagnetic", "kind_of_order_is_decided_in_this_method": true, "net_moment_μB_per_formula_unit": 41.16, "magnetisation_T": 1.46, "site_moments_μB": {"Co1": 1.84, "Co2": 1.87, "Al1": -0.07, "Al2": -0.05}, "spin_polarisation_at_fermi_level_percent": -61, "list_of_orders": [{"order": "parallel spins", "energy_meV_per_magnetic_atom": 0}, {"order": "spins opposed in none of the Co1–Co2 pairs at 2.28 Å, 2/3 of the Co1–Co1 pairs at 2.34 Å and 2/3 of the Co1–Co2 pairs at 2.46 Å", "energy_meV_per_magnetic_atom": 192}, {"order": "spins opposed in none of the Co1–Co2 pairs at 2.28 Å, none of the Co1–Co1 pairs at 2.34 Å and all of the Co1–Co2 pairs at 2.46 Å", "energy_meV_per_magnetic_atom": 213}]}, "structure": {"cell": {"a": 8.689}, "sites": [["Co", "24g", 0.0919, 0.0919, 0.2827], ["Co", "24g", 0.1408, 0.1408, 0.5362], ["Al", "2a", 0, 0, 0], ["Al", "8c", 0.3148, 0.3148, 0.3148]], "relaxed_in": "r²SCAN", "starting_structure": "a calculated one from the Alexandria database"}, "ground_state": {"method": "r²SCAN", "program": "dft", "energy_above_hull_meV_per_atom": 90}, "notes_on_the_results": {"notes": ["By their coarse meshes of k-points, the list's energies can be several meV off.", "The polarisation is averaged over about 0.1 eV, and is negative since it favours the minority spin.", "This is the lowest state found from 11 collinear starts. The list's distances and energies, per Co, are from rougher runs with fewer k-points, on the structure relaxed from parallel spins. With the two compared states relaxed and with the full k-points, the best other state lies 176 meV per Co higher. The list leaves out further states, from +215 up."]}}